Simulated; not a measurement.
{"material": "amorphous SiO₂/largely crystalline HfO₂ with an oxide layer of 50% B and 50% In", "family": "dipole layers between amorphous silica and largely crystalline hafnia", "design": {"dopant": "B", "codopant": "In", "share": 50}, "added_cations_1e14_per_cm2": {"B": 3.63, "In": 3.63}, "method": "Learned potentials made this structure. NEP89 quenched the two films, and PET-MAD relaxed them, and then, with every mass set to 25 u, melted the middle of the stack at 5000 K, held it at 3200 K for 4.5 ps, cooled it to 1400 K in 9 ps and then to 100 K, and relaxed it. r²SCAN at 500 eV (PAW, Γ point, dipole correction) then relaxed it for up to 12 steps, towards 0.12 eV/Å. Atoms tagged 0 stayed where the potentials put them, and those tagged 2 moved as one body. The undoped stacks' and crystalline oxides' values were calculated beforehand in the DFT code, with the same PAW files. A threshold shift is the vacuum step of a blank, which is the same stack with a layer of HfO₂, less this stack's.", "check_against_measurements": "This method missed its check: for six elements, differences between mean shifts were 0.32 V off, where 0.25 was allowed and predicting no change gives 0.44. That supports a large change's direction, and not its size. The other quantities are unchecked. No measured shift was compared for B. No measured shift was compared for In.", "limits": "There is no silicon channel, gate metal or fixed charge, and the layer was put at the interface by hand. The potentials have no explicit long-range electrostatics. PET-MAD's energies favour large dipoles more than r²SCAN's do, so it probably exaggerates differences between layers. The slab's free faces can set its gap. The melt's height is fixed by an assumed volume for each oxide, which the added thickness mostly repeats.", "note": "This is one small glass. Its step scatters from glass to glass by 0.6 to 1.2 V, depending on the layer, so only the mean of many is a prediction. A state's shares are as the DFT code divides it among the atoms, and another division would give other shares.", "zero_of_the_shifts": "The blank only adds HfO₂ to HfO₂, which should shift nothing, yet its vacuum step lies 0.26 ± 0.05 V from that of the stack with no layer, for an unknown cause. So the zero of these shifts is unsure by about that much, and those from the blank were mostly more negative than the measured ones. This layer's mean shift is negative from the blank and positive from the stack with no layer, so the calculation doesn't show which way it moves a threshold.", "threshold_shift_of_all_cells_V": {"mean": -0.071, "standard_error": 0.074, "cells": 126, "mean_from_the_stack_with_no_layer": 0.189}, "r2SCAN": {"vacuum_step_hafnia_less_silica_eV": -1.595, "slab_gap_eV": 2.99, "highest_filled_state_shares": {"O": 0.94, "Si": 0.0, "Hf": 0.05, "In": 0.0, "B": 0.0}, "lowest_empty_state_shares": {"O": 0.53, "Si": 0.02, "Hf": 0.05, "In": 0.39, "B": 0.01}, "threshold_shift_V": -0.065, "largest_force_left_eV_per_angstrom": 0.102, "dopants": {"B": {"effective_coordination_number": 2.96, "oxygen_bond_angstrom": 1.37, "share_of_its_oxygens_on_Si": 0.25, "share_of_its_oxygens_on_Hf": 0.67}, "In": {"effective_coordination_number": 4.9, "oxygen_bond_angstrom": 2.138, "share_of_its_oxygens_on_Si": 0.33, "share_of_its_oxygens_on_Hf": 0.78}}, "Si_O_Si_bridges": 43, "oxygens_on_one_Si": 10, "O_O_bonds": 0}, "structure_from_the_learned_potentials": {"cell_angstrom": [10.5, 10.5, 29.0], "elements": "O O O O O O Si O O O O Si O Si O O O O O O Si Si O O O Si O O Si Si O O Si O O O Si Si O O O Si O Si O Si O O O O O Si Si Si O O Si Si O Si O Si O Si O O O Si O O O Si O Hf Hf O O Hf O Hf Hf O O Hf O O Hf O O O O O Hf Hf Hf O O O O O O Hf O Hf O O O Hf O Hf O Hf Hf Hf O O Hf O O O O O O Hf O O O O O O O O Hf O O O Hf Hf O O Hf Hf O O O In O B O O In B O In O O B O O In O O O B", "tags": "01110010100100101010101110010100001011001011010001100111001001001101110112221122112222222111111122212222122211122111112121111222112112212122211111111111111111111111", "positions_angstrom": [[5.513, 0.102, 5.643], [9.494, 0.869, 10.019], [10.301, 5.4, 11.866], [6.234, 7.106, 10.406], [1.048, 9.253, 6.406], [4.401, 6.578, 8.531], [4.376, 3.706, 9.786], [0.268, 1.223, 5.601], [5.705, 1.053, 12.551], [9.171, 1.807, 7.588], [7.974, 6.078, 5.473], [6.947, 0.33, 13.285], [6.774, 4.021, 6.452], [9.333, 6.546, 8.215], [9.494, 2.574, 12.21], [2.059, 8.61, 8.72], [1.715, 9.433, 11.172], [5.366, 3.629, 8.533], [9.282, 6.672, 9.851], [2.837, 3.448, 9.093], [5.094, 7.707, 9.463], [8.251, 4.642, 6.252], [4.954, 4.858, 10.827], [8.994, 7.452, 12.591], [9.76, 9.188, 14.493], [6.03, 10.327, 8.657], [4.247, 4.987, 6.489], [7.32, 2.295, 10.832], [10.263, 1.562, 8.74], [2.352, 8.249, 10.3], [8.074, 7.434, 7.66], [4.642, 2.486, 6.234], [9.298, 1.867, 5.968], [9.106, 3.44, 5.53], [10.434, 6.588, 14.831], [2.879, 0.58, 6.142], [8.7, 1.521, 11.28], [1.421, 5.559, 11.889], [4.71, 0.629, 8.116], [7.489, 8.835, 5.546], [2.876, 0.105, 13.253], [4.408, 0.924, 6.526], [1.839, 6.812, 10.894], [5.902, 1.519, 11.024], [7.22, 0.104, 7.603], [6.054, 5.913, 11.512], [5.75, 8.758, 8.42], [9.016, 5.047, 7.641], [2.831, 7.26, 6.585], [1.874, 1.549, 11.13], [4.601, 2.331, 10.628], [1.318, 0.357, 6.522], [1.547, 7.996, 7.312], [1.743, 2.957, 10.259], [1.96, 5.612, 13.396], [1.936, 4.137, 11.324], [7.268, 7.373, 6.227], [4.265, 6.544, 6.909], [8.201, 0.279, 12.269], [5.257, 3.793, 6.921], [1.049, 0.831, 8.059], [9.363, 7.621, 14.186], [5.643, 7.14, 6.266], [7.098, 10.354, 5.991], [7.317, 1.327, 14.574], [3.963, 8.34, 10.43], [0.276, 7.023, 7.595], [1.732, 0.241, 12.104], [5.591, 6.463, 12.935], [0.354, 2.914, 9.43], [8.124, 0.929, 5.329], [9.012, 6.254, 11.423], [9.066, 2.201, 20.043], [0.446, 1.913, 23.24], [0.447, 7.168, 23.238], [5.699, 3.066, 23.662], [2.472, 9.58, 15.448], [5.607, 3.645, 18.25], [9.2, 8.318, 23.663], [9.197, 9.753, 22.134], [0.513, 5.734, 19.194], [6.15, 7.302, 19.244], [2.191, 8.316, 23.664], [7.446, 7.169, 23.243], [7.446, 0.664, 21.654], [3.946, 0.664, 21.651], [2.197, 4.502, 22.141], [5.697, 8.317, 23.671], [9.197, 5.875, 23.612], [3.76, 8.036, 18.293], [6.087, 2.081, 19.45], [1.766, 3.383, 15.874], [5.592, 8.889, 18.25], [2.454, 9.422, 17.471], [7.692, 0.794, 19.453], [9.103, 6.658, 18.599], [7.45, 3.39, 21.847], [3.946, 5.915, 21.656], [0.45, 5.906, 21.659], [9.248, 4.565, 20.043], [0.448, 3.381, 21.849], [3.946, 7.166, 23.243], [5.694, 0.626, 23.608], [2.195, 9.751, 22.133], [9.102, 9.885, 20.03], [0.446, 8.63, 21.84], [2.199, 5.873, 23.613], [5.698, 4.506, 22.137], [4.062, 0.8, 15.143], [4.153, 1.027, 19.614], [9.434, 3.735, 15.735], [5.696, 9.754, 22.139], [9.2, 4.504, 22.14], [7.473, 5.908, 19.523], [5.724, 10.061, 19.988], [0.634, 9.169, 18.074], [1.541, 5.399, 15.342], [4.187, 5.246, 17.826], [2.194, 3.063, 23.669], [2.336, 10.41, 19.796], [3.947, 3.389, 21.852], [9.468, 1.03, 17.927], [5.523, 6.081, 16.08], [3.577, 6.249, 19.567], [0.028, 3.41, 18.519], [9.195, 0.623, 23.607], [3.947, 8.637, 21.854], [0.446, 0.657, 21.655], [5.683, 4.768, 20.01], [3.708, 2.697, 18.652], [7.445, 5.916, 21.659], [3.144, 6.301, 15.959], [0.092, 2.217, 16.787], [9.197, 3.065, 23.666], [5.695, 5.875, 23.611], [6.452, 9.565, 14.105], [7.447, 1.92, 23.236], [0.292, 0.157, 19.256], [7.446, 8.638, 21.852], [2.195, 0.621, 23.605], [3.946, 1.916, 23.237], [5.96, 0.413, 15.957], [6.956, 0.003, 17.688], [1.636, 1.029, 17.394], [4.216, 0.083, 17.802], [8.96, 5.742, 16.611], [1.817, 7.142, 19.499], [10.292, 10.416, 14.182], [0.583, 5.657, 17.187], [7.354, 4.692, 17.874], [3.32, 2.204, 16.622], [9.6, 3.302, 19.514], [6.169, 0.142, 10.2], [8.972, 2.598, 14.124], [10.164, 1.02, 15.052], [5.493, 2.393, 16.612], [4.304, 5.926, 16.58], [7.631, 5.392, 11.585], [2.24, 4.754, 19.974], [6.036, 7.486, 14.652], [5.543, 8.894, 16.248], [8.083, 7.133, 15.146], [0.358, 0.18, 12.967], [3.104, 10.438, 14.596]]}, "structure_after_r2SCAN": {"cell_angstrom": [10.5, 10.5, 29.0], "elements": "O O O O O O Si O O O O Si O Si O O O O O O Si Si O O O Si O O Si Si O O Si O O O Si Si O O O Si O Si O Si O O O O O Si Si Si O O Si Si O Si O Si O Si O O O Si O O O Si O Hf Hf O O Hf O Hf Hf O O Hf O O Hf O O O O O Hf Hf Hf O O O O O O Hf O Hf O O O Hf O Hf O Hf Hf Hf O O Hf O O O O O O Hf O O O O O O O O Hf O O O Hf Hf O O Hf Hf O O O In O B O O In B O In O O B O O In O O O B", "tags": "01110010100100101010101110010100001011001011010001100111001001001101110112221122112222222111111122212222122211122111112121111222112112212122211111111111111111111111", "positions_angstrom": [[5.513, 0.102, 5.643], [9.522, 0.83, 9.984], [10.28, 5.445, 11.894], [6.255, 7.085, 10.367], [1.048, 9.253, 6.406], [4.401, 6.578, 8.531], [4.37, 3.707, 9.775], [0.268, 1.223, 5.601], [5.781, 1.169, 12.514], [9.171, 1.807, 7.588], [7.974, 6.078, 5.473], [7.033, 0.441, 13.211], [6.774, 4.021, 6.452], [9.333, 6.546, 8.215], [9.522, 2.653, 12.056], [2.059, 8.61, 8.72], [1.693, 9.396, 11.145], [5.366, 3.629, 8.533], [9.275, 6.664, 9.84], [2.837, 3.448, 9.093], [5.1, 7.704, 9.456], [8.251, 4.642, 6.252], [4.942, 4.86, 10.817], [8.98, 7.549, 12.492], [9.748, 9.336, 14.376], [6.03, 10.327, 8.657], [4.247, 4.987, 6.489], [7.34, 2.309, 10.69], [10.263, 1.562, 8.74], [2.356, 8.232, 10.275], [8.074, 7.434, 7.66], [4.642, 2.486, 6.234], [9.298, 1.867, 5.968], [9.106, 3.44, 5.53], [10.494, 6.754, 14.689], [2.879, 0.58, 6.142], [8.721, 1.567, 11.181], [1.399, 5.577, 11.812], [4.71, 0.629, 8.116], [7.489, 8.835, 5.546], [2.948, 0.125, 13.094], [4.408, 0.924, 6.526], [1.805, 6.779, 10.768], [5.925, 1.549, 10.964], [7.22, 0.104, 7.603], [6.05, 5.912, 11.484], [5.75, 8.758, 8.42], [9.016, 5.047, 7.641], [2.831, 7.26, 6.585], [1.89, 1.532, 11.007], [4.601, 2.333, 10.604], [1.318, 0.357, 6.522], [1.547, 7.996, 7.312], [1.722, 2.962, 10.216], [2.025, 5.709, 13.27], [1.87, 4.124, 11.303], [7.268, 7.373, 6.227], [4.265, 6.544, 6.909], [8.264, 0.343, 12.191], [5.257, 3.793, 6.921], [1.049, 0.831, 8.059], [9.388, 7.765, 14.072], [5.643, 7.14, 6.266], [7.098, 10.354, 5.991], [7.396, 1.46, 14.472], [3.966, 8.312, 10.44], [0.276, 7.023, 7.595], [1.762, 0.249, 11.999], [5.562, 6.494, 12.882], [0.331, 2.936, 9.394], [8.124, 0.929, 5.329], [8.996, 6.287, 11.408], [9.151, 2.366, 19.833], [0.547, 2.077, 23.002], [0.548, 7.332, 23.0], [5.8, 3.23, 23.423], [2.506, 9.675, 15.301], [5.687, 3.794, 18.002], [9.301, 8.482, 23.425], [9.298, 9.917, 21.896], [0.611, 5.921, 19.015], [6.243, 7.407, 19.007], [2.292, 8.48, 23.426], [7.547, 7.334, 23.005], [7.547, 0.828, 21.415], [4.047, 0.828, 21.413], [2.298, 4.666, 21.903], [5.798, 8.482, 23.432], [9.298, 6.04, 23.374], [3.868, 8.17, 18.13], [6.186, 2.22, 19.184], [1.829, 3.551, 15.685], [5.693, 9.012, 18.05], [2.54, 9.537, 17.325], [7.803, 0.946, 19.2], [9.17, 6.816, 18.4], [7.551, 3.554, 21.609], [4.048, 6.079, 21.418], [0.551, 6.071, 21.42], [9.355, 4.719, 19.82], [0.549, 3.545, 21.611], [4.047, 7.33, 23.004], [5.795, 0.79, 23.37], [2.296, 9.915, 21.895], [9.198, 10.055, 19.801], [0.548, 8.795, 21.602], [2.3, 6.038, 23.375], [5.799, 4.671, 21.899], [4.074, 0.918, 14.971], [4.27, 1.184, 19.383], [9.508, 3.895, 15.563], [5.797, 9.918, 21.901], [9.301, 4.668, 21.902], [7.569, 6.023, 19.304], [5.816, 10.203, 19.764], [0.704, 9.32, 17.891], [1.628, 5.561, 15.206], [4.231, 5.361, 17.608], [2.296, 3.227, 23.431], [2.439, 10.556, 19.552], [4.048, 3.553, 21.614], [9.515, 1.196, 17.717], [5.629, 6.158, 15.915], [3.692, 6.388, 19.344], [0.145, 3.544, 18.322], [9.296, 0.787, 23.369], [4.048, 8.802, 21.616], [0.547, 0.821, 21.417], [5.762, 4.904, 19.773], [3.79, 2.843, 18.441], [7.546, 6.08, 21.421], [3.25, 6.483, 15.755], [0.16, 2.374, 16.586], [9.298, 3.23, 23.428], [5.796, 6.04, 23.373], [6.549, 9.667, 14.01], [7.548, 2.084, 22.998], [0.388, 0.335, 19.034], [7.547, 8.802, 21.614], [2.296, 0.785, 23.367], [4.047, 2.08, 22.999], [5.977, 0.536, 15.793], [7.04, 0.103, 17.459], [1.695, 1.183, 17.203], [4.311, 0.224, 17.59], [9.046, 5.881, 16.428], [1.93, 7.305, 19.296], [10.311, 10.547, 14.065], [0.677, 5.821, 17.019], [7.466, 4.782, 17.669], [3.366, 2.352, 16.416], [9.704, 3.452, 19.298], [6.158, 0.132, 10.204], [9.001, 2.77, 13.962], [10.195, 1.176, 14.891], [5.535, 2.534, 16.387], [4.39, 6.05, 16.378], [7.63, 5.402, 11.606], [2.333, 4.914, 19.748], [6.063, 7.61, 14.511], [5.501, 9.012, 16.06], [8.119, 7.272, 15.028], [0.407, 0.275, 12.867], [3.143, 10.519, 14.444]]}, "run_times": ["melt and quench of 2 cells with the learned potential PET-MAD, 64 runs (164 atoms): 2,041 to 6,182 s each on 4 vCPUs (AMD EPYC, Intel Xeon).", "r²SCAN relaxation, 128 runs (164 atoms): 115 to 1,090 s each on 16 vCPUs (AMD EPYC, Intel Xeon).", "HSE06 single point, 4 runs (164 atoms): 442 to 849 s each on 16 vCPUs (AMD EPYC, Intel Xeon)."]}